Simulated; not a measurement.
{"series": "on β-Si₃N₄(0001) with 6.0 NH₂ and 6.0 NH per nm²: RuL₂ binds at N–H and loses L as HL", "what_changes": "the ligand L", "about": "These values are gathered from the members' own records, and the series may have further members that aren't given here. A pair of members is compared in the methods that have both. The methods disagree on it if two put it in opposite orders, each by more than any stated margin, and it's otherwise too close to tell if one is within that margin. Signs are counted likewise. A percentage is null where the mean size is within the margin. Agreement between methods doesn't show that they're right.", "quantities": [{"quantity": "the barrier from the lowest earlier minimum on the surface to the saddle, in eV", "methods_and_checks": ["Plane-wave PAW DFT on slabs in the DFT code, with no zero-point terms. A learned potential proposed the structures, r²SCAN+rVV10 converged them, and any other method is a single point on those. This sort of step missed our check against measurements. Against 4 measured apparent activation energies, of silanes with silica's OH and of water with Al–CH₃, with zero-point terms added, r²SCAN+rVV10 was off by 0.27 eV on average (31% of their mean size), and too low in 2. On the same structures the error was 0.26 eV (30%) in HSE06-D3(BJ), 0.28 eV (33%) in rev-vdW-DF2, 0.48 eV (56%) in RPBE. Of 5 differences over 0.3 eV between those cases, r²SCAN+rVV10 had the right sign in 3, and was off by 0.45 eV (55%) on average. One reference was measured in supercritical CO₂, and one is our slope through two measured rates. No barrier of a metal precursor, or on a nitride, was checked. As a rough test of energies, one molecule's ligand exchanges in r²SCAN+rVV10 released this share of a whole cycle's measured heat, which includes the film's condensation: 72% for Al₂O₃. RPBE has no dispersion term, so can put a state that dispersion binds, as it does a large adsorbed molecule, far too high. The methods' agreement is therefore also counted without it."], "members": [{"member": "Cp", "note": "Its own record lists a doubt. Its largest rise ends at a product far above its lowest.", "r²SCAN+rVV10": 2.6, "HSE06-D3(BJ)": 2.85, "rev-vdW-DF2": 2.55, "RPBE": 3.31, "ωB97M-V": 3.06}, {"member": "EtCp", "r²SCAN+rVV10": 2.93, "HSE06-D3(BJ)": 3.14, "rev-vdW-DF2": 2.87, "RPBE": 3.61, "ωB97M-V": 3.4}], "agreement": {"margin": 0.03, "all methods but RPBE": {"on_each_member's_sign": {"agree": 2, "disagree": 0}, "on_each_pair's_order": {"agree": 1, "disagree": 0}}, "all methods": {"on_each_member's_sign": {"agree": 2, "disagree": 0}, "on_each_pair's_order": {"agree": 1, "disagree": 0}}, "HSE06-D3(BJ) against r²SCAN+rVV10": {"on_each_member's_sign": {"agree": 2, "disagree": 0}, "on_each_pair's_order": {"agree": 1, "disagree": 0}, "mean_difference": 0.23, "mean_absolute_difference_as_percent_of_the_mean_size": 8.3, "mean_absolute_difference_in_changes_between_members_as_percent_of_their_mean_size": 12.1}, "rev-vdW-DF2 against r²SCAN+rVV10": {"on_each_member's_sign": {"agree": 2, "disagree": 0}, "on_each_pair's_order": {"agree": 1, "disagree": 0}, "mean_difference": -0.055, "mean_absolute_difference_as_percent_of_the_mean_size": 2.0, "mean_absolute_difference_in_changes_between_members_as_percent_of_their_mean_size": 3.0}, "ωB97M-V against r²SCAN+rVV10": {"on_each_member's_sign": {"agree": 2, "disagree": 0}, "on_each_pair's_order": {"agree": 1, "disagree": 0}, "mean_difference": 0.465, "mean_absolute_difference_as_percent_of_the_mean_size": 16.8, "mean_absolute_difference_in_changes_between_members_as_percent_of_their_mean_size": 3.0}, "RPBE against r²SCAN+rVV10": {"on_each_member's_sign": {"agree": 2, "disagree": 0}, "on_each_pair's_order": {"agree": 1, "disagree": 0}, "mean_difference": 0.695, "mean_absolute_difference_as_percent_of_the_mean_size": 25.1, "mean_absolute_difference_in_changes_between_members_as_percent_of_their_mean_size": 9.1}}}, {"quantity": "the largest rise on the whole way from the reactants to the products, any desorption included, in eV", "methods_and_checks": ["Plane-wave PAW DFT on slabs in the DFT code, with no zero-point terms. A learned potential proposed the structures, r²SCAN+rVV10 converged them, and any other method is a single point on those. This sort of step missed our check against measurements. Against 4 measured apparent activation energies, of silanes with silica's OH and of water with Al–CH₃, with zero-point terms added, r²SCAN+rVV10 was off by 0.27 eV on average (31% of their mean size), and too low in 2. On the same structures the error was 0.26 eV (30%) in HSE06-D3(BJ), 0.28 eV (33%) in rev-vdW-DF2, 0.48 eV (56%) in RPBE. Of 5 differences over 0.3 eV between those cases, r²SCAN+rVV10 had the right sign in 3, and was off by 0.45 eV (55%) on average. One reference was measured in supercritical CO₂, and one is our slope through two measured rates. No barrier of a metal precursor, or on a nitride, was checked. As a rough test of energies, one molecule's ligand exchanges in r²SCAN+rVV10 released this share of a whole cycle's measured heat, which includes the film's condensation: 72% for Al₂O₃. RPBE has no dispersion term, so can put a state that dispersion binds, as it does a large adsorbed molecule, far too high. The methods' agreement is therefore also counted without it."], "members": [{"member": "Cp", "note": "Its own record lists a doubt. Its largest rise ends at a product far above its lowest.", "r²SCAN+rVV10": 3.3, "HSE06-D3(BJ)": 3.34, "rev-vdW-DF2": 3.07, "RPBE": 3.53, "ωB97M-V": 3.45}, {"member": "EtCp", "r²SCAN+rVV10": 2.93, "HSE06-D3(BJ)": 3.14, "rev-vdW-DF2": 2.87, "RPBE": 3.9, "ωB97M-V": 3.4}], "agreement": {"margin": 0.03, "all methods but RPBE": {"on_each_member's_sign": {"agree": 2, "disagree": 0}, "on_each_pair's_order": {"agree": 1, "disagree": 0}}, "all methods": {"on_each_member's_sign": {"agree": 2, "disagree": 0}, "on_each_pair's_order": {"agree": 0, "disagree": 1}}, "HSE06-D3(BJ) against r²SCAN+rVV10": {"on_each_member's_sign": {"agree": 2, "disagree": 0}, "on_each_pair's_order": {"agree": 1, "disagree": 0}, "mean_difference": 0.125, "mean_absolute_difference_as_percent_of_the_mean_size": 4.0, "mean_absolute_difference_in_changes_between_members_as_percent_of_their_mean_size": 45.9}, "rev-vdW-DF2 against r²SCAN+rVV10": {"on_each_member's_sign": {"agree": 2, "disagree": 0}, "on_each_pair's_order": {"agree": 1, "disagree": 0}, "mean_difference": -0.145, "mean_absolute_difference_as_percent_of_the_mean_size": 4.7, "mean_absolute_difference_in_changes_between_members_as_percent_of_their_mean_size": 45.9}, "ωB97M-V against r²SCAN+rVV10": {"on_each_member's_sign": {"agree": 2, "disagree": 0}, "on_each_pair's_order": {"agree": 1, "disagree": 0}, "mean_difference": 0.31, "mean_absolute_difference_as_percent_of_the_mean_size": 10.0, "mean_absolute_difference_in_changes_between_members_as_percent_of_their_mean_size": 86.5}, "RPBE against r²SCAN+rVV10": {"on_each_member's_sign": {"agree": 2, "disagree": 0}, "on_each_pair's_order": {"agree": 0, "disagree": 1}, "mean_difference": 0.6, "mean_absolute_difference_as_percent_of_the_mean_size": 19.3, "mean_absolute_difference_in_changes_between_members_as_percent_of_their_mean_size": 200.0}}}, {"quantity": "the saddle's energy from the gas, in eV", "methods_and_checks": ["Plane-wave PAW DFT on slabs in the DFT code, with no zero-point terms. A learned potential proposed the structures, r²SCAN+rVV10 converged them, and any other method is a single point on those. This sort of step missed our check against measurements. Against 4 measured apparent activation energies, of silanes with silica's OH and of water with Al–CH₃, with zero-point terms added, r²SCAN+rVV10 was off by 0.27 eV on average (31% of their mean size), and too low in 2. On the same structures the error was 0.26 eV (30%) in HSE06-D3(BJ), 0.28 eV (33%) in rev-vdW-DF2, 0.48 eV (56%) in RPBE. Of 5 differences over 0.3 eV between those cases, r²SCAN+rVV10 had the right sign in 3, and was off by 0.45 eV (55%) on average. One reference was measured in supercritical CO₂, and one is our slope through two measured rates. No barrier of a metal precursor, or on a nitride, was checked. As a rough test of energies, one molecule's ligand exchanges in r²SCAN+rVV10 released this share of a whole cycle's measured heat, which includes the film's condensation: 72% for Al₂O₃. RPBE has no dispersion term, so can put a state that dispersion binds, as it does a large adsorbed molecule, far too high. The methods' agreement is therefore also counted without it."], "members": [{"member": "Cp", "note": "Its own record lists a doubt. Its largest rise ends at a product far above its lowest.", "r²SCAN+rVV10": 2.02, "HSE06-D3(BJ)": 2.21, "rev-vdW-DF2": 2.05, "RPBE": 3.53, "ωB97M-V": 2.43}, {"member": "EtCp", "r²SCAN+rVV10": 2.19, "HSE06-D3(BJ)": 2.33, "rev-vdW-DF2": 2.23, "RPBE": 3.9, "ωB97M-V": 2.61}], "agreement": {"margin": 0.03, "all methods but RPBE": {"on_each_member's_sign": {"agree": 2, "disagree": 0}, "on_each_pair's_order": {"agree": 1, "disagree": 0}}, "all methods": {"on_each_member's_sign": {"agree": 2, "disagree": 0}, "on_each_pair's_order": {"agree": 1, "disagree": 0}}, "HSE06-D3(BJ) against r²SCAN+rVV10": {"on_each_member's_sign": {"agree": 2, "disagree": 0}, "on_each_pair's_order": {"agree": 1, "disagree": 0}, "mean_difference": 0.165, "mean_absolute_difference_as_percent_of_the_mean_size": 7.8, "mean_absolute_difference_in_changes_between_members_as_percent_of_their_mean_size": 29.4}, "rev-vdW-DF2 against r²SCAN+rVV10": {"on_each_member's_sign": {"agree": 2, "disagree": 0}, "on_each_pair's_order": {"agree": 1, "disagree": 0}, "mean_difference": 0.035, "mean_absolute_difference_as_percent_of_the_mean_size": 1.7, "mean_absolute_difference_in_changes_between_members_as_percent_of_their_mean_size": 5.9}, "ωB97M-V against r²SCAN+rVV10": {"on_each_member's_sign": {"agree": 2, "disagree": 0}, "on_each_pair's_order": {"agree": 1, "disagree": 0}, "mean_difference": 0.415, "mean_absolute_difference_as_percent_of_the_mean_size": 19.7, "mean_absolute_difference_in_changes_between_members_as_percent_of_their_mean_size": 5.9}, "RPBE against r²SCAN+rVV10": {"on_each_member's_sign": {"agree": 2, "disagree": 0}, "on_each_pair's_order": {"agree": 1, "disagree": 0}, "mean_difference": 1.61, "mean_absolute_difference_as_percent_of_the_mean_size": 76.5, "mean_absolute_difference_in_changes_between_members_as_percent_of_their_mean_size": 117.6}}}, {"quantity": "the adsorption energy, in eV", "methods_and_checks": ["Plane-wave PAW DFT on slabs in the DFT code, with no zero-point terms. A learned potential proposed the structures, r²SCAN+rVV10 converged them, and any other method is a single point on those. This sort of step missed our check against measurements. Against 4 measured apparent activation energies, of silanes with silica's OH and of water with Al–CH₃, with zero-point terms added, r²SCAN+rVV10 was off by 0.27 eV on average (31% of their mean size), and too low in 2. On the same structures the error was 0.26 eV (30%) in HSE06-D3(BJ), 0.28 eV (33%) in rev-vdW-DF2, 0.48 eV (56%) in RPBE. Of 5 differences over 0.3 eV between those cases, r²SCAN+rVV10 had the right sign in 3, and was off by 0.45 eV (55%) on average. One reference was measured in supercritical CO₂, and one is our slope through two measured rates. No barrier of a metal precursor, or on a nitride, was checked. As a rough test of energies, one molecule's ligand exchanges in r²SCAN+rVV10 released this share of a whole cycle's measured heat, which includes the film's condensation: 72% for Al₂O₃. RPBE has no dispersion term, so can put a state that dispersion binds, as it does a large adsorbed molecule, far too high. The methods' agreement is therefore also counted without it."], "members": [{"member": "Cp", "note": "Its own record lists a doubt. Its largest rise ends at a product far above its lowest.", "r²SCAN+rVV10": -0.58, "HSE06-D3(BJ)": -0.64, "rev-vdW-DF2": -0.49, "RPBE": 0.22, "ωB97M-V": -0.62}, {"member": "EtCp", "r²SCAN+rVV10": -0.73, "HSE06-D3(BJ)": -0.81, "rev-vdW-DF2": -0.64, "RPBE": 0.3, "ωB97M-V": -0.79}], "agreement": {"margin": 0.03, "all methods but RPBE": {"on_each_member's_sign": {"agree": 2, "disagree": 0}, "on_each_pair's_order": {"agree": 1, "disagree": 0}}, "all methods": {"on_each_member's_sign": {"agree": 0, "disagree": 2}, "on_each_pair's_order": {"agree": 0, "disagree": 1}}, "HSE06-D3(BJ) against r²SCAN+rVV10": {"on_each_member's_sign": {"agree": 2, "disagree": 0}, "on_each_pair's_order": {"agree": 1, "disagree": 0}, "mean_difference": -0.07, "mean_absolute_difference_as_percent_of_the_mean_size": 10.7, "mean_absolute_difference_in_changes_between_members_as_percent_of_their_mean_size": 13.3}, "rev-vdW-DF2 against r²SCAN+rVV10": {"on_each_member's_sign": {"agree": 2, "disagree": 0}, "on_each_pair's_order": {"agree": 1, "disagree": 0}, "mean_difference": 0.09, "mean_absolute_difference_as_percent_of_the_mean_size": 13.7, "mean_absolute_difference_in_changes_between_members_as_percent_of_their_mean_size": 0.0}, "ωB97M-V against r²SCAN+rVV10": {"on_each_member's_sign": {"agree": 2, "disagree": 0}, "on_each_pair's_order": {"agree": 1, "disagree": 0}, "mean_difference": -0.05, "mean_absolute_difference_as_percent_of_the_mean_size": 7.6, "mean_absolute_difference_in_changes_between_members_as_percent_of_their_mean_size": 13.3}, "RPBE against r²SCAN+rVV10": {"on_each_member's_sign": {"agree": 0, "disagree": 2}, "on_each_pair's_order": {"agree": 0, "disagree": 1}, "mean_difference": 0.915, "mean_absolute_difference_as_percent_of_the_mean_size": 139.7, "mean_absolute_difference_in_changes_between_members_as_percent_of_their_mean_size": 153.3}}}, {"quantity": "the reaction energy, in eV", "methods_and_checks": ["Plane-wave PAW DFT on slabs in the DFT code, with no zero-point terms. A learned potential proposed the structures, r²SCAN+rVV10 converged them, and any other method is a single point on those. This sort of step missed our check against measurements. Against 4 measured apparent activation energies, of silanes with silica's OH and of water with Al–CH₃, with zero-point terms added, r²SCAN+rVV10 was off by 0.27 eV on average (31% of their mean size), and too low in 2. On the same structures the error was 0.26 eV (30%) in HSE06-D3(BJ), 0.28 eV (33%) in rev-vdW-DF2, 0.48 eV (56%) in RPBE. Of 5 differences over 0.3 eV between those cases, r²SCAN+rVV10 had the right sign in 3, and was off by 0.45 eV (55%) on average. One reference was measured in supercritical CO₂, and one is our slope through two measured rates. No barrier of a metal precursor, or on a nitride, was checked. As a rough test of energies, one molecule's ligand exchanges in r²SCAN+rVV10 released this share of a whole cycle's measured heat, which includes the film's condensation: 72% for Al₂O₃. RPBE has no dispersion term, so can put a state that dispersion binds, as it does a large adsorbed molecule, far too high. The methods' agreement is therefore also counted without it."], "members": [{"member": "Cp", "note": "Its own record lists a doubt. Its largest rise ends at a product far above its lowest.", "r²SCAN+rVV10": 2.04, "HSE06-D3(BJ)": 2.05, "rev-vdW-DF2": 1.96, "RPBE": 2.3, "ωB97M-V": 2.13}, {"member": "EtCp", "note": "In RPBE another of its products lies lower.", "r²SCAN+rVV10": 1.92, "HSE06-D3(BJ)": 1.92, "rev-vdW-DF2": 1.86, "RPBE": 2.22, "ωB97M-V": 2.03}], "agreement": {"margin": 0.03, "all methods but RPBE": {"on_each_member's_sign": {"agree": 2, "disagree": 0}, "on_each_pair's_order": {"agree": 1, "disagree": 0}}, "all methods": {"on_each_member's_sign": {"agree": 2, "disagree": 0}, "on_each_pair's_order": {"agree": 1, "disagree": 0}}, "HSE06-D3(BJ) against r²SCAN+rVV10": {"on_each_member's_sign": {"agree": 2, "disagree": 0}, "on_each_pair's_order": {"agree": 1, "disagree": 0}, "mean_difference": 0.005, "mean_absolute_difference_as_percent_of_the_mean_size": 0.3, "mean_absolute_difference_in_changes_between_members_as_percent_of_their_mean_size": 8.3}, "rev-vdW-DF2 against r²SCAN+rVV10": {"on_each_member's_sign": {"agree": 2, "disagree": 0}, "on_each_pair's_order": {"agree": 1, "disagree": 0}, "mean_difference": -0.07, "mean_absolute_difference_as_percent_of_the_mean_size": 3.5, "mean_absolute_difference_in_changes_between_members_as_percent_of_their_mean_size": 16.7}, "ωB97M-V against r²SCAN+rVV10": {"on_each_member's_sign": {"agree": 2, "disagree": 0}, "on_each_pair's_order": {"agree": 1, "disagree": 0}, "mean_difference": 0.1, "mean_absolute_difference_as_percent_of_the_mean_size": 5.1, "mean_absolute_difference_in_changes_between_members_as_percent_of_their_mean_size": 16.7}, "RPBE against r²SCAN+rVV10": {"on_each_member's_sign": {"agree": 2, "disagree": 0}, "on_each_pair's_order": {"agree": 1, "disagree": 0}, "mean_difference": 0.28, "mean_absolute_difference_as_percent_of_the_mean_size": 14.1, "mean_absolute_difference_in_changes_between_members_as_percent_of_their_mean_size": 33.3}}}]}